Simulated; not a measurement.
{"formula": "Mg5IrPd4", "space_group": "P4/mmm", "property": "optical response and colour of a metal", "method": {"name": "r²SCAN", "program": "dft", "known_error": "In our tests on 21 metals, its reflectance near 633 nm missed the measured one by 4 percentage points in the median, but by 19 to 28 in copper, TiN and AuAl₂, and in an earlier test by 38 in VN."}, "notes": ["The spectrum is that of independent particles, without local fields or spin–orbit coupling. The free electrons' damping isn't calculated, but taken as 0.1 eV. The transitions between bands are smeared by 0.1 eV, and their lifetimes, which would smooth peaks and dips, are left out.", "A reflectance is a flat surface's at normal incidence, and the colour is that of its mirror reflection in daylight. They and ε are means over polarisations. The film is free-standing and has that mean ε, and the sunlight is AM1.5G. The sphere is far smaller than the wavelength, and a value for a range is a mean over photon energy.", "The lowest plasmon is taken as the first energy at which ε₁ rises through zero with an ε₂ under 2, or under 5 if that zero is sharp. The strongest peak of energy loss can lie far higher. Over 8 eV ε₁ often grazes zero, so the plasmon can be many eV wide, and another zero could have counted. Its energy hasn't been tested against measurement."], "structure": {"cell": {"a": 3.172, "c": 15.359}, "sites": [["Mg", "1a", 0, 0, 0], ["Mg", "2g", 0, 0, 0.2018], ["Mg", "2g", 0, 0, 0.405], ["Ir", "1d", 0.5, 0.5, 0.5], ["Pd", "2h", 0.5, 0.5, 0.1005], ["Pd", "2h", 0.5, 0.5, 0.3008]], "relaxed_in": "r²SCAN", "starting_structure": "a calculated one from the Alexandria database"}, "values": {"unscreened_plasma_energy_of_free_electrons_eV": 5.49, "least_unscreened_plasma_energy_over_polarisations_eV": 5.05, "polarisation_of_plasmon_and_onset": "across c", "lowest_plasmon_eV": 15.18, "interband_onset_eV": null, "reflectance_percent": {"450 nm": 55, "550 nm": 60, "633 nm": 67, "650 nm": 69}, "permittivity_at_633_nm": {"ε1": -10, "ε2": 11}, "interband_ε2": {"0.5 eV": 65, "0.75 eV": 40, "1 eV": 29, "1.25 eV": 20, "1.5 eV": 16, "2 eV": 10, "3 eV": 7.8, "5 eV": 4.6}, "plasmonic_quality_−ε1/ε2_at_633_nm": 0.91, "colour_CIELAB": {"L*": 82, "a*": 2, "b*": 5, "C*": 5}, "sunlight_absorbed_by_an_opaque_piece_percent": 30, "daylight_through_a_10_nm_film_percent": 36, "width_of_hyperbolic_range_eV": 0.0, "absorption_of_a_small_sphere_in_water_um2_per_um3": {"400 to 700 nm": 26, "700 to 1350 nm": 4.2}, "mean_interband_ε2_from_800_to_2500_nm": 31}, "ground_state": {"method": "r²SCAN", "program": "dft", "energy_above_hull_meV_per_atom": 8, "magnetic_order": "none"}, "notes_on_the_results": {"notes": ["The free electrons' plasma energy is 5.49 eV (5.7 across c and 5.0 along c). The plasmon is given for light polarised across c, where the crystal conducts best. That polarisation's ε₁ first rises through zero at 6.85 eV, but with an ε₂ of 2.3 that is too damped to count as a plasmon. With such a loss a zero counts only if its width is under a fifth of its energy, and this one's width is 3.77 eV. The lowest zero that is sharp, or has little loss, is the plasmon at 15.18 eV.", "For light polarised across c, the ε₂ of the transitions between bands is already over 1 at 0.3 eV, the lowest energy that is looked at, so no onset is given. A clear window, in which it stays under 1 just above the plasmon, is looked for only where the plasmon lies under 5 eV.", "At 633 nm, depending on the polarisation, it reflects 69% across c and 63% along c, a contrast of 6 points.", "The absorption of a small sphere of it in water has no strong, clear peak between 0.5 and 5 eV, but rises to 102 μm² per μm³ by 5 eV. The sphere's plasmon needs ε₁ near −3.5 and a small ε₂.", "From 6.85 eV to 6.94 eV, ε₁ is negative for one polarisation and positive for another. But to count as hyperbolic it has to be larger in size than ε₂ in both, and no such range is 0.05 eV wide. Within that stretch it comes nearest at 6.90 eV, where ε is 0.07 + 2.3i across c and −0.06 + 2.2i along c."]}, "run_times": {"this_property": ["r²SCAN single point with independent-particle optics (10 atoms, 392 k-points, 146 bands, k·p interpolation between the k-points): 1.8 min on 4 vCPUs (AMD EPYC)."]}}